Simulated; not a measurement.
{"step": "Si–H–Si → Si–Si + H on a nearby anion, in a cell of charge +1", "site": "a vacancy of O", "place": "4.5 Å into the amorphous SiO₂ from interface 1, monolayer MoS₂ under amorphous SiO₂", "stack": "amorphous SiO₂ on monolayer MoS₂", "series": ["the reactions of one O vacancy (at O130, a vacancy of O) in a stack of amorphous SiO₂ on monolayer MoS₂, by the reagent", "the step Si–H–Si → Si–Si + H on a nearby anion, in a cell of charge +1, at the O vacancy of amorphous SiO₂ in a stack of amorphous SiO₂ on monolayer MoS₂, by its depth at interface 1, monolayer MoS₂ under amorphous SiO₂"], "model": "The clean cell has 183 atoms and is 12.7 × 11.0 Å in the plane. It repeats 6 Å of monolayer MoS₂ and 16 Å of amorphous SiO₂, with no vacuum. The periodic stack alternates unstrained monolayer MoS₂ with amorphous SiO₂, whose outermost O atoms are 14 Å apart, across van der Waals gaps. The oxide's faces have 2.9 hydroxyl groups per nm². The oxide was melted and quenched alone, between flat walls, on the learned potential NEP89, and then annealed on the learned potential PET-MAD, while a restraint kept the film from polarising along the normal. This one was chosen from 8 that r²SCAN+rVV10 relaxed, by their energies, gaps, built-in fields and odd coordinations. r²SCAN+rVV10 aged it by keeping whichever of 84 local disturbances lowered it, and relaxed its atoms and its period. It is one model of many possible local structures.", "method": "Plane-wave PAW DFT in our DFT code, with waves that fade out about a cutoff of 510 eV and end at 561, the one k-point (¼, ¼, ¼) and 0.01 eV of Gaussian smearing. A model of springs sketched routes for this step, with its possible partners and the sides from which they meet. A learned potential followed those, and proposed 3 routes. The meta-GGA r²SCAN took a single point at each one's top, and relaxed the ends of each, with all atoms free in a fixed lattice. It ran a climbing-image nudged elastic band of five inner images on 2 of them, and the one with about the lowest top is given, with a preference for the named bonds and for low ends. The screened hybrid HSE06 then relaxed that route's ends and band again. The values in the double range-separated hybrid HISS are single points on HSE06's structures. In this stack r²SCAN has rVV10 and HSE06 has D3(BJ), and the others have no dispersion. A charge's periodic images are removed by this study's own solution of Komsa and Pasquarello's model for layered dielectrics. A band edge is the bulk's in the same functional, lined up by the potential in its layer. In the model that corrects for periodic images, the sheet has its bulk crystal's permittivities over one layer's spacing, and a further 0.6 Å of vacuum, with smoothed edges, parts it from the insulator on each side. That width was fitted to the far atoms' potentials in 58 charged states of such stacks with glasses, and in five with h-BN. Every functional's start, top and end were solved with a search for lower electronic states. This is one step at one site of one model, and another mechanism can be lower. The energies have no vibrations, tunnelling or temperature.", "known_errors": "Against 10 measured activation energies of H₂'s reaction with dangling bonds and of the H's loss, with zero-point terms, HSE06 was 0.35 eV off on average (16% of their size). That missed our marks, but beat predicting no change between like cases. The others' mean misses were: HISS 0.36 eV (17%), r²SCAN 0.39 eV (18%). At the Si and Ge of a channel, its barriers counted from H₂ in the gas were on average 0.33 eV too low (21%), and its energies to free an H atom 0.48 eV too high (18%). Some of the measured barriers count from H₂ dissolved in the oxide, which could move that first error by 0.1 eV (6%) either way. Those are all in Si, SiGe, SiC or SiO₂, and no other material's, passivant's or step's energy was checked. In 162 cases drawn at random, a wider search from another seed found a top over 0.1 eV lower in r²SCAN for 11, by up to 1.05 eV (65% of its barrier). In 124 cases, VASP's r²SCAN barrier on the same structures differed by 0.01 eV on average (0.9%).", "notes": ["In r²SCAN another route's end, with the products placed otherwise, lies 0.07 eV under this one's, so the barrier from there is that much higher."], "conventions": "The reaction energy is the end's less the start's. Each is this route's own local minimum, with the reactants or the products side by side, and their lowest form can lie well under it. Atoms keep their numbers in the clean stack, but for added ones and the site's own H, which follow those, and z runs across the layers. Each near atom is given in one periodic image, so a bond may cross the cell's edge. An IAO charge is an atom's charge in our DFT code's intrinsic atomic orbitals. This thin cell's gap is wider than the bulk's, so it can hold a carrier on atoms that it would leave in a thick layer.", "bonds_in_HSE06": {"broken": ["Si59–H184", "Si80–H184"], "formed": ["Si59–Si80", "O142–H184"]}, "barrier_eV": {"HSE06": 2.05, "HISS": 2.26, "r²SCAN": 2.08}, "reverse_barrier_eV": {"HSE06": 1.63, "HISS": 1.74, "r²SCAN": 1.5}, "reaction_energy_eV": {"HSE06": 0.42, "HISS": 0.52, "r²SCAN": 0.57}, "agreement_of_the_functionals": {"spread_of_the_barrier": "0.21 eV, or 10% of HSE06's barrier", "all_give_the_reaction_energy_one_sign": true}, "paths": {"HSE06": {"distance_along_it_angstrom": [0.0, 0.66, 1.41, 2.15, 2.96, 3.65, 4.52], "uncorrected_energy_eV": [0.0, 0.04, 0.57, 2.04, 0.57, 0.42, 0.41], "lengths_angstrom": {"Si59–Si80": [3.1, 3.13, 3.03, 2.72, 2.45, 2.4, 2.4], "Si59–H184": [1.62, 1.59, 1.54, 1.82, 2.35, 2.43, 2.42], "Si80–H184": [1.62, 1.61, 1.6, 1.68, 2.21, 2.28, 2.27], "O142–H184": [2.37, 2.33, 1.94, 1.29, 0.99, 1.0, 1.0], "O151–H184": [2.63, 2.56, 2.2, 2.03, 1.87, 1.71, 1.68]}}, "r²SCAN": {"distance_along_it_angstrom": [0.0, 0.68, 1.37, 2.16, 2.92, 3.52, 4.22], "uncorrected_energy_eV": [0.0, 0.05, 0.53, 2.07, 0.77, 0.58, 0.57], "lengths_angstrom": {"Si59–Si80": [3.11, 3.14, 3.05, 2.71, 2.47, 2.41, 2.4], "Si59–H184": [1.62, 1.6, 1.54, 1.83, 2.34, 2.45, 2.44], "Si80–H184": [1.63, 1.61, 1.6, 1.69, 2.19, 2.29, 2.29], "O142–H184": [2.38, 2.33, 1.98, 1.29, 0.99, 1.0, 1.0], "O151–H184": [2.63, 2.55, 2.22, 2.03, 1.91, 1.75, 1.71]}}}, "hydrogen's_vibrations_in_r²SCAN": {"moving_atoms_with_all_others_held": ["H184"], "harmonic_modes_per_cm": {"start": [797, 1025, 1986], "top": ["1213i", 735, 1743], "end": [703, 1389, 2917]}, "zero_point_energy_to_add_eV": {"barrier": {"H": -0.082, "D": -0.058}, "reverse_barrier": {"H": -0.157, "D": -0.111}, "reaction_energy": {"H": 0.075, "D": 0.053}}}, "rates": {"about": "Estimates as (kT/h) exp(−barrier/kT), with any zero-point term above, and with no entropy or tunnelling. They are for atoms that already lie as at that end, so the supply of a reactant isn't in them. A barrier under 0.15 eV has none, nor has a path with no top between its ends, or an end that is held or that lies over a dip. The isotope ratio is from the harmonic partition functions of the modes above. An error of 0.1 eV is a factor of 18 at 125 °C, and of 6 at 400 °C.", "forward at 125 °C": {"log10_per_second": {"HSE06": -12.0, "HISS": -14.7, "r²SCAN": -12.4}, "spread_in_decades": 2.7, "rate_over_that_with_D_for_every_moving_H": 2.1}, "forward at 400 °C": {"log10_per_second": {"HSE06": -1.6, "HISS": -3.2, "r²SCAN": -1.8}, "spread_in_decades": 1.6, "rate_over_that_with_D_for_every_moving_H": 1.7}, "reverse at 125 °C": {"log10_per_second": {"HSE06": -5.7, "HISS": -7.1, "r²SCAN": -4.1}, "spread_in_decades": 3.0, "rate_over_that_with_D_for_every_moving_H": 3.9}, "reverse at 400 °C": {"log10_per_second": {"HSE06": 2.1, "HISS": 1.3, "r²SCAN": 3.1}, "spread_in_decades": 1.8, "rate_over_that_with_D_for_every_moving_H": 2.3}}, "electrons_in_HSE06": {"gap of monolayer MoS₂, eV": 2.12, "start": {"iao_charges": {"H184": -0.26, "Si59": 1.78, "Si80": 1.79, "O151": -0.9}}, "top": {"iao_charges": {"H184": 0.21, "Si59": 1.5, "Si80": 1.59, "O151": -0.92}}, "end": {"iao_charges": {"H184": 0.42, "Si59": 1.44, "Si80": 1.38, "O151": -0.9}}}, "ends_in_HSE06": {"start": [{"atom": "H184", "bonds_angstrom": {"Si59": 1.617, "Si80": 1.621}, "bond_angles_degrees": [146.9]}, {"atom": "Si59", "bonds_angstrom": {"O101": 1.571, "O128": 1.582, "O151": 1.588, "H184": 1.617}, "bond_angles_degrees": [96.1, 99.1, 110.2, 114.3, 115.9, 117.4]}, {"atom": "Si80", "bonds_angstrom": {"O159": 1.577, "O171": 1.586, "O142": 1.591, "H184": 1.621}, "bond_angles_degrees": [95.1, 99.0, 108.0, 109.7, 119.6, 121.6]}, {"atom": "O151", "bonds_angstrom": {"Si59": 1.588, "Si68": 1.651}, "bond_angles_degrees": [138.9]}], "end": [{"atom": "H184", "bonds_angstrom": {"O142": 1.002}}, {"atom": "Si59", "bonds_angstrom": {"O101": 1.593, "O128": 1.602, "O151": 1.669, "Si80": 2.396}, "bond_angles_degrees": [100.1, 105.8, 108.8, 110.8, 110.9, 120.0]}, {"atom": "Si80", "bonds_angstrom": {"O159": 1.588, "O171": 1.601, "O142": 1.829, "Si59": 2.396}, "bond_angles_degrees": [87.8, 104.6, 109.8, 110.7, 120.9, 121.4]}, {"atom": "O151", "bonds_angstrom": {"Si68": 1.663, "Si59": 1.669}, "bond_angles_degrees": [140.2]}]}, "near_atoms_in_HSE06_angstrom": {"start": {"H184": [-0.5, 0.17, -1.36], "O142": [1.08, -0.66, 0.19], "Si80": [0.95, -0.55, -1.39], "Si59": [-1.48, 1.22, -0.61], "O151": [-1.51, 0.92, 0.95], "Si73": [1.39, -1.74, 1.39], "O101": [-0.74, 2.51, -1.08], "O159": [0.59, -1.8, -2.28], "O171": [1.97, 0.35, -2.2], "O97": [0.01, -2.27, 2.02], "O128": [-2.82, 0.91, -1.4], "Si68": [-1.89, 1.69, 2.36], "O158": [3.46, 1.03, -0.31], "O134": [-0.31, -3.58, -0.7], "O146": [2.23, -1.11, 2.62], "O111": [-0.51, 1.8, 3.19], "O90": [2.3, -2.83, 0.65], "Si67": [-0.19, -3.23, -2.27], "Si50": [-0.04, 3.92, -0.69], "O136": [-3.35, -1.59, -1.48], "Si83": [3.41, 1.11, -1.92], "Si56": [-4.03, -0.17, -1.12], "O109": [-1.81, -1.21, 3.54], "O155": [-4.4, 0.01, 0.46], "O173": [-2.47, 3.14, 1.94], "O113": [-3.04, 0.93, 3.2], "O106": [-1.64, -2.99, -2.95]}, "top, those over 0.1 Å from the start": {"H184": [0.0, 0.0, 0.0], "Si80": [0.82, -0.42, -1.4], "Si59": [-1.29, 1.1, -0.64], "O159": [0.4, -1.69, -2.25], "O128": [-2.63, 0.74, -1.44], "Si56": [-3.94, -0.21, -1.14]}, "end, those over 0.1 Å from the start": {"H184": [0.17, 0.0, 0.79], "O142": [0.9, -0.54, 0.37], "Si80": [0.63, -0.25, -1.42], "Si59": [-1.25, 1.11, -0.83], "O151": [-1.27, 0.87, 0.82], "O101": [-0.83, 2.6, -1.19], "O159": [0.43, -1.65, -2.16], "O171": [1.94, 0.38, -2.1], "O97": [0.12, -2.32, 2.11], "O128": [-2.69, 0.81, -1.46], "Si68": [-1.8, 1.62, 2.21], "O146": [2.33, -1.11, 2.64], "O111": [-0.46, 1.73, 3.12], "O90": [2.34, -2.66, 0.5], "Si67": [-0.19, -3.14, -2.2], "O109": [-1.7, -1.27, 3.6], "O173": [-2.4, 3.06, 1.81], "O113": [-2.95, 0.81, 3.02]}}, "other_routes_in_r²SCAN": ["Its top lies 0.05 eV over the given one's."], "run_times": ["r²SCAN relaxation in our DFT code (183 atoms): 63 s on 16 vCPUs (AMD EPYC).", "r²SCAN single point with a search for lower states in our DFT code, 4 runs (183 atoms): 199 to 351 s each on 16 vCPUs (AMD EPYC, Intel Xeon).", "sketches of the reaction's routes from a model of springs: 5 s on 2 vCPUs (AMD EPYC).", "searches for saddles and their ends with a learned potential, and not DFT (183 atoms): 28 s on one shared H100.", "r²SCAN single point in our DFT code, 3 runs (183 atoms): 39 to 85 s each on 16 vCPUs (AMD EPYC, Intel Xeon).", "r²SCAN relaxation of a reaction's end in our DFT code, 6 runs (183 atoms): 68 to 231 s each on 16 vCPUs (AMD EPYC, Intel Xeon, Intel Xeon 6975P-C).", "r²SCAN elastic band in our DFT code, 2 runs (183 atoms): 990 to 1,181 s each on 16 vCPUs (AMD EPYC 9755).", "HSE06 relaxation in our DFT code (183 atoms): 453 s on 16 vCPUs (AMD EPYC).", "HSE06 single point with a search for lower states in our DFT code, 4 runs (183 atoms): 909 to 3,651 s each on 16 vCPUs (AMD EPYC, Intel Xeon).", "HSE06 relaxation of a reaction's end in our DFT code, 2 runs (183 atoms): 194 to 340 s each on 16 vCPUs (AMD EPYC).", "HSE06 elastic band in our DFT code (183 atoms): 2,592 s on 16 vCPUs (AMD EPYC).", "HISS single point with a search for lower states in our DFT code, 4 runs (183 atoms): 1,029 to 3,728 s each on 16 vCPUs (AMD EPYC, Intel Xeon, Intel Xeon 6975P-C).", "r²SCAN displacements of hydrogen in our DFT code, 3 runs (183 atoms): 153 to 247 s each on 16 vCPUs (Intel Xeon)."]}